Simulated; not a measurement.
{"formula": "In2O3", "space_group": "Ia-3", "property": "a calculation that gave no result", "of": {"calculation": "a search for hops in a learned potential", "settings": {"ion": "O", "by": "interstitial"}}, "method": {"name": "a search for hops in a learned potential, for the crystal as relaxed in r²SCAN", "program": "UPET 0.3.1, and the DFT code"}, "notes": ["The remaining notes are on the crystal's structure and ground state.", "The gap of an oxide of Zn, Cd, In or tetravalent Sn in r²SCAN is often half the real one."], "structure": {"cell": {"a": 10.158}, "sites": [["In", "8a", 0, 0, 0], ["In", "24d", 0.2839, 0, 0.25], ["O", "48e", 0.0954, 0.1402, 0.6321]], "relaxed_in": "r²SCAN", "starting_structure": "a measured one from the Crystallography Open Database"}, "ground_state": {"method": "r²SCAN", "program": "dft", "energy_above_hull_meV_per_atom": 0, "magnetic_order": "none"}, "notes_on_the_results": {"notes": ["No barrier is given for interstitial O, since the search in the learned potential failed to reach the saddle of a hop that may decide the barrier, and a second search, in PET-OMat, gave no sound path either. So DFT had no sound path to calculate. The search ran in the learned potential PET-MAD, in a supercell of 80 atoms that repeats every 10.2 Å, with the crystal's lattice held. The interstitial and its saddles were then relaxed again in a cell of 320 atoms (17.6 Å), whose energies are given. The potential has no notion of charge. The interstitial is at (0.13, 0.27, 0.14), with 2 In at 2.08 to 2.16 Å and 1 O at 1.49 Å. Energies are counted from the interstitial's lowest form. The lowest hops are one in which 2 atoms move together, by 3.79 and 1.03 Å, with its saddle at 1.17 eV in the smaller cell; one in which 2 atoms move together, by 2.64 and 1.03 Å, at 1.39 eV; one in which 2 atoms move together, by 2.74 and 1.03 Å, at 1.53 eV. A saddle that is given only for the smaller cell couldn't be followed into the larger. Of 20 candidate hops, 5 were followed to a saddle, and 2 of those proved to be several hops in a row. As the potential relaxes them, without DFT, the hops that it followed to a saddle cross the crystal in all three directions at 1.39 eV, which is at best an upper limit. That figure doesn't count as a value. Halfway along, and roughly relaxed by the potential in the smaller cell, one hop whose saddle wasn't reached lies at 0.20 eV. The search broke down there, so that is no result. Its band had its highest image at 2.38 eV when given up, which is no result either. The search was then repeated with PET-OMat as the potential. As the potential relaxes them, without DFT, the hops that it followed to a saddle cross the crystal in all three directions at 1.44 eV, which is at best an upper limit. That figure doesn't count as a value. Halfway along, and roughly relaxed by the potential in the smaller cell, one hop whose saddle wasn't reached lies at 0.20 eV. The search broke down there, so that is no result. Its band had its highest image at 15.72 eV when given up, which is no result either. Every barrier, place, length and energy here, but the perfect crystal's, comes from structures that the learned potential relaxed and DFT didn't. Fixed settings of the search for hops, unless a run says otherwise: BFGS relaxes the defect's forms to 0.015 eV/Å or for 150 steps, whichever comes first. A band starts with 5 to 9 images between its ends, and has springs of 1 eV/Å² and the improved tangent. FIRE moves it to 0.3 eV/Å or for 25 steps, and then, with its top image climbing and looser limits for the others, to 0.04 eV/Å or for 80 steps. A band that passes a resting place is split there. A top image that hasn't settled is then moved on its own, by BFGS. A hop is given up if its ends relax to other places, if over 0.12 eV/Å is left on its top image, or if an atom jumps over 2.2 Å between images. In a larger cell BFGS relaxes each form and saddle to 0.01 eV/Å or for 110 steps, with a saddle kept from moving along its band. Any band still running 120 minutes into the search is stopped, and so is any relaxation at 180 minutes. Within one search, any second potential only recalculates the energies, with no atom moved, and its figures aren't given here."]}, "run_times": {"this_calculation": ["The learned potential PET-MAD, relaxations and nudged elastic bands for an interstitial's hops (81 atoms, at least 5 paths, minima and saddles relaxed again with 321 atoms): 95 min on 16 vCPUs (AMD EPYC).", "The learned potential PET-OMat, relaxations and nudged elastic bands for an interstitial's hops (81 atoms, at least 4 paths, minima and saddles relaxed again with 321 atoms): 67 min on 16 vCPUs (AMD EPYC).", "Together these used 43 vCPU-hours."]}}